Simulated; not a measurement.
{"material": "amorphous SiO₂/largely crystalline HfO₂ with an oxide layer of 75% C and 25% Al", "family": "dipole layers between amorphous silica and largely crystalline hafnia", "design": {"dopant": "C", "codopant": "Al", "share": 25}, "added_cations_1e14_per_cm2": {"Al": 1.81, "C": 5.44}, "method": "Learned potentials made this structure. NEP89 quenched the two films, and PET-MAD relaxed them, and then, with every mass set to 25 u, melted the middle of the stack at 5000 K, held it at 3200 K for 4.5 ps, cooled it to 1400 K in 9 ps and then to 100 K, and relaxed it. r²SCAN at 500 eV (PAW, Γ point, dipole correction) then relaxed it for up to 12 steps, towards 0.12 eV/Å. Atoms tagged 0 stayed where the potentials put them, and those tagged 2 moved as one body. The undoped stacks' and crystalline oxides' values were calculated beforehand in the DFT code, with the same PAW files. A threshold shift is the vacuum step of a blank, which is the same stack with a layer of HfO₂, less this stack's. In trials with C alone, no chain of bonds joined the silica to the hafnia in 12 of 16 cells. The shift of such a cell is that of two separate faces with the oxide between them, and not of a bonded gate stack. About half of the carbon was free CO₂.", "check_against_measurements": "This method missed its check: for six elements, differences between mean shifts were 0.32 V off, where 0.25 was allowed and predicting no change gives 0.44. That supports a large change's direction, and not its size. The other quantities are unchecked. Measured with Al alone, in other stacks: +40 mV for each 10¹⁴/cm² (Suarez-Segovia et al., IEEE Electron Device Letters), and +0.12 V for 0.56 nm of its oxide (Zheng et al., IEEE Transactions on Electron Devices, 2022). No measured shift was compared for C.", "limits": "There is no silicon channel, gate metal or fixed charge, and the layer was put at the interface by hand. The potentials have no explicit long-range electrostatics. PET-MAD's energies favour large dipoles more than r²SCAN's do, so it probably exaggerates differences between layers. The slab's free faces can set its gap. The melt's height is fixed by an assumed volume for each oxide, which the added thickness mostly repeats.", "note": "This is one small glass. Its step scatters from glass to glass by 0.6 to 1.2 V, depending on the layer, so only the mean of many is a prediction. A state's shares are as the DFT code divides it among the atoms, and another division would give other shares.", "zero_of_the_shifts": "The blank only adds HfO₂ to HfO₂, which should shift nothing, yet its vacuum step lies 0.26 ± 0.05 V from that of the stack with no layer, for an unknown cause. So the zero of these shifts is unsure by about that much, and those from the blank were mostly more negative than the measured ones.", "threshold_shift_of_all_cells_V": {"mean": -0.354, "standard_error": 0.119, "cells": 121, "mean_from_the_stack_with_no_layer": -0.088}, "r2SCAN": {"vacuum_step_hafnia_less_silica_eV": -3.102, "slab_gap_eV": 3.685, "highest_filled_state_shares": {"Si": 0.03, "O": 0.97, "Hf": 0.0, "Al": 0.01, "C": 0.0}, "lowest_empty_state_shares": {"Si": 0.0, "O": 0.39, "Hf": 0.61, "Al": 0.0, "C": 0.0}, "threshold_shift_V": 0.7, "largest_force_left_eV_per_angstrom": 0.206, "dopants": {"Al": {"effective_coordination_number": 3.94, "oxygen_bond_angstrom": 1.752, "share_of_its_oxygens_on_Si": 0.38, "share_of_its_oxygens_on_Hf": 0.25}, "C": {"effective_coordination_number": 2.49, "oxygen_bond_angstrom": 1.219, "share_of_its_oxygens_on_Si": 0.07, "share_of_its_oxygens_on_Hf": 0.4}}, "Si_O_Si_bridges": 46, "oxygens_on_one_Si": 4, "O_O_bonds": 0}, "structure_from_the_learned_potentials": {"cell_angstrom": [10.5, 10.5, 30.0], "elements": "Si O O O O O Si Si Si O O Si O O O O Si O Si O O Si Si O O O Si O O Si O O Si Si O Si O Si O O Si Si Si O O O O O Si O O O O O O O O O Si O O O Si O Si O Si O O O Si O Hf Hf Hf O O O O O O O O O O O O Hf Hf Hf O O Hf Hf Hf O Hf Hf O Hf Hf O O O O O Hf O O O Hf Hf O Hf O O O Hf O Hf O O O O O O O O Hf O O O O O O Hf Hf Hf O Hf O O O O O O Al O O C O O Al C O C O O O C C O O O O C O", "tags": "11100010111010010101100000010100011110001100100101010010101101101001010122221122211221111112112221212121112211112111221221111222221221212221112211111111111111111111111", "positions_angstrom": [[9.914, 6.022, 11.207], [9.118, 5.285, 9.979], [4.159, 10.191, 9.829], [1.648, 9.165, 5.717], [3.771, 7.743, 5.339], [7.476, 1.032, 5.98], [2.652, 2.401, 12.287], [8.667, 5.42, 8.393], [9.774, 6.136, 14.205], [1.599, 1.16, 12.366], [5.821, 3.926, 11.049], [5.131, 8.196, 6.126], [10.122, 9.791, 12.503], [7.151, 5.95, 8.273], [3.136, 3.356, 7.282], [6.066, 6.612, 11.439], [9.757, 3.975, 6.371], [9.546, 1.185, 16.975], [4.71, 3.02, 7.254], [3.761, 2.237, 11.084], [2.022, 4.368, 9.375], [0.182, 9.459, 6.333], [2.316, 7.725, 6.035], [6.136, 0.165, 8.002], [9.752, 8.157, 5.996], [8.655, 4.036, 7.559], [6.038, 0.501, 6.443], [2.088, 9.364, 11.374], [9.465, 2.635, 5.566], [2.148, 4.89, 10.897], [4.958, 1.707, 6.316], [1.26, 6.576, 5.616], [10.224, 6.617, 6.181], [3.585, 9.055, 10.847], [5.093, 5.015, 13.364], [5.206, 2.564, 10.4], [9.677, 5.418, 12.726], [5.891, 5.716, 7.284], [1.317, 1.88, 8.584], [0.708, 3.971, 7.088], [5.772, 10.399, 9.562], [5.18, 5.257, 11.787], [0.189, 0.71, 8.743], [9.818, 6.382, 7.752], [7.492, 8.678, 12.52], [0.458, 9.828, 7.909], [9.933, 0.17, 5.617], [6.142, 1.217, 10.476], [9.016, 1.282, 6.334], [1.739, 3.692, 11.898], [6.062, 6.858, 6.11], [0.094, 0.368, 10.29], [9.345, 1.273, 7.954], [4.539, 5.926, 8.176], [3.523, 7.684, 9.977], [2.402, 7.455, 7.646], [9.436, 7.574, 11.233], [9.585, 5.311, 5.443], [0.862, 10.417, 11.647], [3.649, 5.384, 11.209], [4.741, 8.423, 7.697], [4.74, 8.806, 11.996], [9.13, 8.492, 12.54], [5.104, 2.772, 8.799], [6.234, 8.242, 11.547], [5.697, 9.625, 5.62], [1.774, 3.389, 8.153], [1.026, 6.043, 11.008], [5.662, 4.224, 6.685], [8.704, 5.646, 15.237], [3.788, 7.325, 8.452], [6.51, 9.047, 10.132], [4.341, 4.532, 24.221], [7.841, 9.784, 24.239], [6.091, 1.867, 23.124], [7.841, 0.752, 22.847], [2.558, 7.356, 20.849], [7.936, 10.105, 18.858], [6.093, 8.49, 24.608], [4.342, 3.279, 22.636], [7.845, 8.533, 22.654], [5.987, 2.304, 17.412], [3.587, 9.684, 18.681], [6.089, 5.679, 24.654], [6.088, 0.433, 24.66], [2.792, 5.038, 15.027], [6.209, 2.096, 20.967], [2.53, 6.321, 18.863], [4.276, 8.704, 20.508], [5.972, 6.189, 19.08], [5.996, 7.424, 20.991], [4.341, 0.751, 22.839], [9.718, 6.124, 19.317], [0.695, 3.42, 20.554], [4.341, 9.786, 24.236], [0.841, 0.753, 22.84], [0.841, 4.533, 24.226], [7.874, 3.393, 20.565], [4.343, 8.531, 22.652], [6.319, 0.933, 18.943], [7.84, 4.531, 24.225], [0.75, 7.465, 18.919], [2.591, 0.436, 24.657], [8.008, 2.145, 19.042], [5.931, 9.894, 20.338], [6.279, 4.549, 20.238], [2.593, 7.122, 23.133], [9.588, 3.24, 24.6], [9.614, 2.061, 21.011], [8.949, 4.961, 17.968], [4.487, 3.302, 20.491], [0.81, 8.76, 20.524], [9.594, 8.492, 24.61], [7.76, 8.737, 20.478], [9.451, 4.635, 20.71], [9.531, 9.877, 20.801], [7.842, 6.007, 22.841], [9.59, 1.87, 23.128], [0.775, 10.14, 18.974], [9.593, 7.123, 23.134], [2.593, 5.68, 24.654], [2.566, 10.013, 20.852], [9.646, 7.394, 21.022], [2.076, 8.606, 15.167], [2.541, 2.448, 20.933], [2.592, 3.24, 24.592], [0.836, 3.28, 22.642], [9.592, 0.435, 24.661], [2.591, 1.869, 23.123], [7.841, 3.28, 22.639], [4.339, 7.363, 18.897], [9.591, 5.68, 24.654], [0.843, 6.004, 22.84], [1.13, 5.021, 19.502], [0.842, 8.53, 22.652], [9.593, 0.755, 19.317], [0.841, 9.786, 24.235], [6.092, 7.122, 23.132], [6.09, 3.238, 24.593], [2.414, 0.871, 19.312], [6.386, 5.731, 17.282], [0.769, 2.144, 19.022], [4.342, 6.005, 22.836], [2.591, 8.492, 24.606], [3.41, 2.655, 13.664], [10.381, 2.906, 15.672], [7.848, 5.041, 16.598], [5.29, 10.301, 17.395], [6.33, 0.969, 14.241], [6.068, 3.055, 16.402], [1.986, 6.024, 16.839], [7.212, 3.474, 15.996], [4.144, 4.031, 14.413], [4.052, 10.373, 17.642], [0.795, 5.964, 14.93], [9.965, 2.05, 16.31], [7.838, 7.177, 19.196], [4.341, 1.701, 19.333], [9.601, 7.727, 13.898], [1.486, 9.601, 15.182], [5.335, 0.387, 14.378], [3.869, 4.847, 19.39], [3.185, 0.663, 17.178], [0.882, 0.088, 15.2], [4.348, 10.302, 14.518], [1.871, 5.666, 15.613], [4.981, 3.392, 15.819]]}, "structure_after_r2SCAN": {"cell_angstrom": [10.5, 10.5, 30.0], "elements": "Si O O O O O Si Si Si O O Si O O O O Si O Si O O Si Si O O O Si O O Si O O Si Si O Si O Si O O Si Si Si O O O O O Si O O O O O O O O O Si O O O Si O Si O Si O O O Si O Hf Hf Hf O O O O O O O O O O O O Hf Hf Hf O O Hf Hf Hf O Hf Hf O Hf Hf O O O O O Hf O O O Hf Hf O Hf O O O Hf O Hf O O O O O O O O Hf O O O O O O Hf Hf Hf O Hf O O O O O O Al O O C O O Al C O C O O O C C O O O O C O", "tags": "11100010111010010101100000010100011110001100100101010010101101101001010122221122211221111112112221212121112211112111221221111222221221212221112211111111111111111111111", "positions_angstrom": [[9.852, 5.995, 11.167], [9.1, 5.227, 9.958], [4.103, 10.176, 9.792], [1.648, 9.165, 5.717], [3.771, 7.743, 5.339], [7.476, 1.032, 5.98], [2.533, 2.378, 12.196], [8.667, 5.42, 8.393], [9.416, 6.027, 14.094], [1.506, 1.128, 12.338], [5.712, 3.906, 11.108], [5.131, 8.196, 6.126], [10.068, 9.715, 12.478], [7.151, 5.95, 8.273], [3.136, 3.356, 7.282], [5.978, 6.605, 11.464], [9.757, 3.975, 6.371], [8.873, 0.924, 16.672], [4.71, 3.02, 7.254], [3.658, 2.217, 11.015], [2.001, 4.415, 9.342], [0.182, 9.459, 6.333], [2.316, 7.725, 6.035], [6.136, 0.165, 8.002], [9.752, 8.157, 5.996], [8.655, 4.036, 7.559], [6.038, 0.501, 6.443], [2.032, 9.338, 11.346], [9.465, 2.635, 5.566], [2.068, 4.896, 10.872], [4.958, 1.707, 6.316], [1.26, 6.576, 5.616], [10.224, 6.617, 6.181], [3.532, 9.05, 10.821], [4.947, 5.058, 13.402], [5.138, 2.55, 10.397], [9.545, 5.329, 12.637], [5.891, 5.716, 7.284], [1.317, 1.88, 8.584], [0.708, 3.971, 7.088], [5.721, 10.393, 9.545], [5.082, 5.258, 11.814], [0.189, 0.71, 8.743], [9.818, 6.382, 7.752], [7.412, 8.676, 12.5], [0.458, 9.828, 7.909], [9.933, 0.17, 5.617], [6.062, 1.196, 10.497], [9.016, 1.282, 6.334], [1.608, 3.656, 11.799], [6.062, 6.858, 6.11], [0.039, 0.349, 10.281], [9.345, 1.273, 7.954], [4.539, 5.926, 8.176], [3.513, 7.663, 9.983], [2.402, 7.455, 7.646], [9.332, 7.529, 11.203], [9.585, 5.311, 5.443], [0.796, 10.371, 11.626], [3.552, 5.381, 11.246], [4.741, 8.423, 7.697], [4.676, 8.826, 11.991], [9.036, 8.455, 12.501], [5.104, 2.772, 8.799], [6.154, 8.238, 11.533], [5.697, 9.625, 5.62], [1.774, 3.389, 8.153], [0.963, 6.06, 11.022], [5.662, 4.224, 6.685], [8.139, 5.573, 14.884], [3.788, 7.325, 8.452], [6.441, 9.029, 10.118], [3.716, 4.356, 23.947], [7.216, 9.608, 23.965], [5.466, 1.691, 22.85], [7.216, 0.576, 22.573], [1.948, 7.183, 20.611], [7.317, 9.885, 18.581], [5.467, 8.314, 24.334], [3.717, 3.103, 22.362], [7.219, 8.357, 22.38], [5.438, 1.971, 17.022], [2.936, 9.463, 18.423], [5.464, 5.503, 24.38], [5.462, 0.257, 24.386], [2.287, 5.093, 14.584], [5.582, 1.891, 20.711], [1.963, 6.121, 18.647], [3.665, 8.52, 20.24], [5.384, 6.008, 18.8], [5.39, 7.228, 20.729], [3.716, 0.575, 22.565], [9.14, 5.935, 19.015], [0.064, 3.22, 20.271], [3.715, 9.61, 23.962], [0.215, 0.577, 22.566], [0.216, 4.357, 23.952], [7.244, 3.159, 20.293], [3.718, 8.355, 22.378], [5.699, 0.705, 18.615], [7.214, 4.355, 23.95], [0.181, 7.275, 18.629], [1.966, 0.26, 24.383], [7.374, 1.931, 18.756], [5.312, 9.694, 20.061], [5.682, 4.312, 19.879], [1.967, 6.946, 22.859], [8.962, 3.064, 24.325], [8.986, 1.858, 20.736], [8.468, 4.884, 17.562], [3.875, 3.091, 20.222], [0.201, 8.569, 20.241], [8.969, 8.316, 24.336], [7.151, 8.54, 20.203], [8.799, 4.418, 20.355], [8.915, 9.69, 20.517], [7.216, 5.831, 22.567], [8.965, 1.694, 22.854], [0.159, 9.951, 18.696], [8.967, 6.947, 22.86], [1.968, 5.504, 24.38], [1.945, 9.841, 20.577], [9.05, 7.21, 20.747], [1.673, 8.315, 15.661], [1.92, 2.25, 20.65], [1.967, 3.064, 24.318], [0.211, 3.104, 22.368], [8.967, 0.259, 24.387], [1.966, 1.693, 22.848], [7.215, 3.104, 22.365], [3.751, 7.177, 18.654], [8.966, 5.504, 24.38], [0.217, 5.828, 22.566], [0.535, 4.846, 19.299], [0.216, 8.354, 22.378], [8.967, 0.55, 19.025], [0.216, 9.61, 23.961], [5.466, 6.946, 22.858], [5.464, 3.062, 24.319], [1.794, 0.689, 19.021], [5.867, 5.632, 17.014], [0.135, 1.957, 18.738], [3.717, 5.829, 22.561], [1.966, 8.316, 24.332], [3.269, 2.674, 13.576], [9.675, 2.574, 15.25], [7.303, 4.966, 16.252], [4.649, 10.025, 17.126], [5.64, 0.671, 14.259], [5.522, 2.947, 16.217], [1.782, 5.612, 16.675], [6.677, 3.34, 15.816], [3.818, 4.125, 14.308], [3.418, 10.135, 17.384], [0.226, 5.736, 15.128], [9.274, 1.765, 15.958], [7.244, 6.975, 18.956], [3.741, 1.521, 19.034], [9.444, 7.636, 13.858], [1.035, 9.257, 15.417], [4.582, 0.19, 14.259], [3.27, 4.664, 19.198], [2.573, 0.459, 16.927], [0.397, -0.305, 15.184], [3.532, 10.197, 14.261], [1.456, 5.475, 15.443], [4.439, 3.523, 15.849]]}, "run_times": ["melt and quench of 2 cells with the learned potential PET-MAD, 64 runs (167 atoms): 2,160 to 5,905 s each on 4 vCPUs (AMD EPYC, Intel Xeon).", "r²SCAN relaxation, 125 runs (167 atoms): 148 to 845 s each on 16 vCPUs (AMD EPYC, Intel Xeon).", "HSE06 single point, 4 runs (167 atoms): 375 to 515 s each on 16 vCPUs (AMD EPYC)."]}